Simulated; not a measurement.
{"formula": "La4FeAl", "space_group": "P-1", "property": "Bader charges", "method": {"name": "r²SCAN, with Bader's analysis of the density", "program": "our DFT code", "known_error": "In our tests on over 100 crystals, our DFT code's and VASP's mean charges of an element differed by 0.01 e in the median, and by about 0.3 e at most, in perchlorates, where our DFT code's match a calculation with all the electrons."}, "notes": ["Sites are numbered by element in the order of the structure's list, and are given only where an element's atoms differ by 0.05 e or more.", "A Bader charge is not an oxidation state: in a salt it's usually smaller, and in an alloy it also counts how the atoms share the space.", "Our own script averages the atoms' charges, and gives any maximum of the density on a bond between two like atoms of a non-metal or metalloid to those atoms.", "Electrons between the atoms, as in an electride, count as an atom's unless the density has a maximum there.", "The remaining notes are on the crystal's structure and ground state.", "r²SCAN puts the magnetic metals Cr, Fe and Co too low in energy beside many of their compounds, so one that has been made can seem unstable, most of all where that element is among its competing phases.", "r²SCAN can give a metal moments that are too large, or that the real one lacks, and can choose the wrong order."], "caution": "The crystal's structure or ground state is in some doubt; see the notes after the results.", "values": {"mean_charges_e": {"La": 0.72, "Fe": -1.27, "Al": -1.6}, "charges_of_unlike_sites_e": {"La1": 0.69, "La2": 0.74, "La3": 0.87, "La4": 0.56}, "mean_basin_volumes_Å3": {"La": 29.8, "Fe": 23.7, "Al": 37.3}}, "structure": {"cell": {"a": 6.211, "b": 7.988, "c": 8.388, "alpha": 111.8, "beta": 101.09, "gamma": 102.09}, "sites": [["La", "2i", 0.0253, 0.4255, 0.2383], ["La", "2i", 0.1484, 0.8979, 0.2474], ["La", "2i", 0.3752, 0.3047, 0.623], ["La", "2i", 0.4037, 0.1811, 0.0493], ["Fe", "2i", 0.3061, 0.5006, 0.9993], ["Al", "2i", 0.2527, 0.8598, 0.6128]], "relaxed_in": "r²SCAN", "starting_structure": "a calculated one from the Alexandria database"}, "ground_state": {"method": "r²SCAN", "program": "our DFT code", "energy_above_hull_meV_per_atom": 120, "magnetic_order": "antiferromagnetic"}, "notes_on_the_results": {"notes": ["The remaining notes are on the crystal's structure and ground state.", "The crystal's relaxation began in space group C2/c with 12 atoms in the primitive cell, and didn't keep that symmetry.", "Against the structure on which the magnetic orders were first compared, the lowest one's relaxation strains the crystal by up to 4.9% and shifts atoms by up to 0.43 Å."]}, "run_times": {"this_property": ["Our DFT code, r²SCAN single point with Bader charges (24 atoms, 144 k-points, spin-polarised): 3.0 min on 16 vCPUs (AMD EPYC)."]}}